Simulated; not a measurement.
{"material": "YCu₂ on CdTe(110)", "family": "metallic compounds on III–V and II–VI semiconductors", "design": {"semiconductor": "CdTe", "face": "(110)", "contact": "YCu2"}, "name": "YCu₂ on CdTe(110)", "semiconductor": "CdTe", "semiconductor_face": "(110)", "contact": "YCu2", "contact_structure": "relaxed from COD 2310298", "contact_space_group": "Imma", "spin": "none, so any magnetic order is left out", "terminating_element": null, "segregated_element": null, "method": "Periodic cells of alternating semiconductor and contact, each with two interfaces and its own orientation of the contact, which takes the strain. The learned potential PET-MAD chose each cell's endings and arrangement. Our DFT code then relaxed all but the semiconductor's middle in r²SCAN (PAW, 480 eV). A barrier joins r²SCAN's Fermi level to the bulk's HSE06 band edges through the electrostatic potential in that middle, with spin–orbit coupling in the valence edge. It and the interface energy are means of the cell's two interfaces. The interface energy is against the bulk semiconductor and the strained contact, whose strain energy is the learned potential's, at the chemical potentials given, which are in the middle of any range that is left free, and against the pure element for any added atoms. That with no reservoir has each cell at the potentials that favour it least, of those that the two crystals allow. A relaxation has settled once its forces are under 0.12 eV/Å and the next step promises under 0.03 eV, or once they are under 0.35 eV/Å and two steps have gained under 0.03 eV.", "check_against_measurements": {"summary": "This method failed its comparison with measurements on such contacts. Against 47 published barriers of cleanly laid contacts on III–V crystals, nearly all pure metals and two on an antimony-covered face, it was 0.30 eV off (root mean square), and 0.19 eV too low on average. The difference between two contacts on one crystal was 0.22 eV off, which is worse than the 0.17 eV of predicting none, though the difference between two semiconductors under one metal did beat that. These compounds, the ordered alloys and interface energies are unchecked. So these values are this method's, and aren't known to be a real contact's.", "properties": {}}, "notes": ["every interface is clean and at 0 K; the search lets the outer 3 to 4 Å of each crystal mix, which for a reactive metal can take up most or all of the contact, as that may be only 11 Å thick", "the search is short and can miss the lowest arrangement, and the barriers have no image lowering or band bending", "the k-mesh is shifted to leave out the zone's centre, so states at a band's very edge aren't sampled; a negative barrier means that the Fermi level lies in the band, and its size is rough", "VASP supplied the band edges' small steps from the k-mesh to the true extrema, and the spin–orbit shift", "the comparison with measurements above has no II–VI crystal; in a separate one, electron barriers on ZnS, ZnTe and CdTe were nearly 0.4 eV too low"], "caution": "Some of these results are doubtful; see the notes after them.", "electron_barrier_eV": -0.03, "hole_barrier_eV": 1.27, "hse06_band_gap_eV": 1.24, "interface_energy_J_per_m2": -0.9, "interface_energy_with_no_reservoir_J_per_m2": -0.27, "values_are": "means over the cells", "cells_without_a_result": 0, "barrier_standard_error_eV": 0.49, "barrier_standard_error_is": "from the difference between a cell's two interfaces", "chemical_potentials_against_the_elements_eV": {"Cd": -0.57, "Te": -0.57, "Y": -0.39, "Cu": -0.19}, "cells": [{"contact_face": "(011)", "contact_strains_percent": [2.5, -6.9], "area_angstrom2": 60.9, "formula": "Cd22Cu31Te28Y19", "electron_barrier_eV": -0.03, "hole_barrier_eV": 1.27, "interface_energy_J_per_m2": -0.9, "rough_electron_barriers_at_the_semiconductors_upper_and_lower_faces_from_the_field_in_its_middle_eV": [-0.52, 0.46], "k_mesh": [4, 4, 1], "largest_force_eV_per_angstrom": 0.065, "relaxation_settled": true, "thickest_mixed_layer_angstrom": 2.7, "contact_atoms": 50, "contact_atoms_over_3.6_angstrom_from_the_semiconductors": 29, "structure_from_the_learned_potential": {"lattice_angstrom": [[4.639, 6.561, 0.0], [-4.639, 6.561, 0.0], [-0.367, -5.531, 43.636]], "species": ["Y", "Y", "Cu", "Cu", "Y", "Cu", "Cu", "Cu", "Cu", "Y", "Cu", "Cu", "Te", "Y", "Te", "Y", "Cd", "Te", "Te", "Y", "Te", "Cd", "Te", "Cd", "Te", "Cd", "Te", "Te", "Cd", "Cd", "Te", "Te", "Cd", "Cd", "Te", "Te", "Cd", "Cd", "Te", "Te", "Cd", "Cd", "Te", "Te", "Cd", "Cd", "Te", "Te", "Cd", "Cd", "Te", "Te", "Cd", "Cd", "Cd", "Cd", "Te", "Te", "Te", "Te", "Cd", "Y", "Y", "Cd", "Te", "Te", "Y", "Te", "Cu", "Cu", "Y", "Y", "Cu", "Y", "Cu", "Cu", "Cu", "Cu", "Cu", "Cu", "Cu", "Cu", "Cu", "Cu", "Cu", "Y", "Y", "Y", "Y", "Y", "Y", "Cu", "Cu", "Cu", "Cu", "Cu", "Cu", "Cu", "Cu", "Cu"], "cartesian_positions_angstrom": [[-2.424, 8.108, -18.608], [1.877, 5.79, -18.303], [-0.604, 10.291, -18.71], [-0.572, 1.183, -18.709], [-2.397, 3.284, -18.407], [-0.996, 5.806, -17.78], [-0.044, 8.358, -16.997], [0.277, 3.175, -17.2], [-1.954, 9.988, -16.609], [0.48, 12.211, -16.673], [3.294, 7.999, -16.397], [-2.007, 7.448, -15.886], [2.479, 5.767, -15.136], [-0.536, 5.007, -15.046], [1.605, 9.632, -15.125], [-1.305, 9.544, -13.866], [-3.3, 6.669, -13.755], [0.391, 2.885, -12.916], [-0.434, 6.935, -12.572], [2.556, 7.63, -12.488], [-0.314, 11.775, -11.775], [1.453, 4.068, -10.416], [2.461, 8.441, -9.534], [0.344, 6.437, -9.454], [-2.123, 8.162, -9.249], [-4.54, 6.708, -9.168], [-0.022, 11.484, -6.99], [0.03, 4.954, -6.946], [-2.331, 9.789, -6.947], [-2.299, 3.348, -6.943], [-2.32, 8.201, -4.639], [2.32, 8.201, -4.639], [-4.639, 6.561, -4.639], [0.0, 6.561, -4.639], [0.0, 11.481, -2.32], [0.0, 4.92, -2.32], [-2.32, 9.841, -2.32], [-2.32, 3.28, -2.32], [-2.32, 8.201, 0.0], [2.32, 8.201, 0.0], [-4.639, 6.561, 0.0], [0.0, 6.561, 0.0], [0.0, 11.481, 2.32], [0.0, 4.92, 2.32], [-2.32, 9.841, 2.32], [-2.32, 3.28, 2.32], [-2.32, 8.201, 4.639], [2.32, 8.201, 4.639], [-4.639, 6.561, 4.639], [0.0, 6.561, 4.639], [-0.022, 11.427, 6.914], [0.018, 4.856, 6.91], [-2.317, 9.749, 7.016], [-2.323, 3.284, 6.925], [0.016, 0.115, 9.018], [-0.02, 6.658, 9.018], [2.307, 8.255, 9.399], [-2.316, 8.221, 9.484], [-0.325, 11.485, 11.267], [0.287, 4.846, 11.25], [-2.409, 3.388, 11.89], [-2.274, 9.487, 12.338], [2.292, 6.87, 12.537], [-3.702, 5.122, 13.939], [0.077, 1.63, 13.962], [-0.191, 7.922, 14.053], [-0.664, 4.715, 14.128], [2.369, 4.828, 15.026], [2.464, 9.055, 15.595], [-2.292, 6.754, 15.659], [0.469, 11.141, 16.971], [0.446, 6.845, 16.929], [-1.408, 4.633, 16.907], [0.425, 2.489, 16.932], [3.206, 6.877, 17.266], [-1.456, 8.919, 17.329], [2.336, 4.637, 17.928], [2.365, 9.062, 17.985], [-2.202, 6.708, 18.075], [0.09, 4.689, 18.988], [0.214, 8.956, 19.122], [-4.425, 6.826, 19.041], [-0.677, 11.204, 19.858], [-0.684, 2.446, 19.926], [-0.732, 6.816, 20.122], [2.079, 6.808, 20.062], [-2.553, 4.574, 20.064], [-2.553, 9.066, 19.97], [0.146, 4.559, 22.141], [0.114, 9.032, 22.122], [-4.396, 6.853, 21.998], [-1.636, 6.808, 22.485], [2.926, 4.639, 22.12], [-1.719, 2.404, 22.207], [2.522, 6.745, 23.427], [-2.65, 4.645, 23.038], [-2.622, 9.001, 23.033], [0.195, 6.749, 24.139], [-0.253, 11.378, 24.084], [-0.174, 2.293, 24.194]]}, "structure_relaxed_in_r2scan": {"lattice_angstrom": [[4.639, 6.561, 0.0], [-4.639, 6.561, 0.0], [-0.378, -5.543, 43.67]], "species": ["Y", "Y", "Cu", "Cu", "Y", "Cu", "Cu", "Cu", "Cu", "Y", "Cu", "Cu", "Te", "Y", "Te", "Y", "Cd", "Te", "Te", "Y", "Te", "Cd", "Te", "Cd", "Te", "Cd", "Te", "Te", "Cd", "Cd", "Te", "Te", "Cd", "Cd", "Te", "Te", "Cd", "Cd", "Te", "Te", "Cd", "Cd", "Te", "Te", "Cd", "Cd", "Te", "Te", "Cd", "Cd", "Te", "Te", "Cd", "Cd", "Cd", "Cd", "Te", "Te", "Te", "Te", "Cd", "Y", "Y", "Cd", "Te", "Te", "Y", "Te", "Cu", "Cu", "Y", "Y", "Cu", "Y", "Cu", "Cu", "Cu", "Cu", "Cu", "Cu", "Cu", "Cu", "Cu", "Cu", "Cu", "Y", "Y", "Y", "Y", "Y", "Y", "Cu", "Cu", "Cu", "Cu", "Cu", "Cu", "Cu", "Cu", "Cu"], "cartesian_positions_angstrom": [[-2.413, 8.095, -18.636], [1.943, 5.757, -18.35], [-0.548, 10.232, -18.688], [-0.549, 1.25, -18.662], [-2.38, 3.353, -18.427], [-0.924, 5.834, -17.834], [0.002, 8.343, -16.992], [0.275, 3.172, -17.187], [-1.945, 9.974, -16.645], [0.444, 12.269, -16.7], [3.076, 7.956, -16.461], [-2.0, 7.439, -15.93], [2.473, 5.742, -15.106], [-0.589, 5.053, -15.044], [1.58, 9.664, -15.121], [-1.329, 9.536, -13.878], [-3.318, 6.666, -13.766], [0.357, 2.871, -12.948], [-0.418, 6.958, -12.607], [2.578, 7.553, -12.436], [-0.251, 11.733, -11.742], [1.458, 4.056, -10.449], [2.464, 8.464, -9.501], [0.381, 6.385, -9.483], [-2.104, 8.146, -9.25], [-4.542, 6.726, -9.196], [-0.034, 11.496, -6.982], [0.02, 4.946, -6.898], [-2.354, 9.788, -6.982], [-2.308, 3.359, -6.952], [-2.32, 8.201, -4.639], [2.32, 8.201, -4.639], [-4.639, 6.561, -4.639], [0.0, 6.561, -4.639], [0.0, 11.481, -2.32], [0.0, 4.92, -2.32], [-2.32, 9.841, -2.32], [-2.32, 3.28, -2.32], [-2.32, 8.201, 0.0], [2.32, 8.201, 0.0], [-4.639, 6.561, 0.0], [0.0, 6.561, 0.0], [0.0, 11.481, 2.32], [0.0, 4.92, 2.32], [-2.32, 9.841, 2.32], [-2.32, 3.28, 2.32], [-2.32, 8.201, 4.639], [2.32, 8.201, 4.639], [-4.639, 6.561, 4.639], [0.0, 6.561, 4.639], [-0.022, 11.44, 6.897], [0.024, 4.874, 6.903], [-2.317, 9.756, 7.036], [-2.32, 3.295, 6.935], [-0.007, 0.147, 9.016], [-0.001, 6.66, 9.058], [2.304, 8.287, 9.338], [-2.311, 8.219, 9.454], [-0.304, 11.489, 11.226], [0.267, 4.862, 11.267], [-2.433, 3.349, 11.899], [-2.284, 9.521, 12.353], [2.305, 6.866, 12.642], [-3.741, 5.089, 13.926], [0.146, 1.592, 13.979], [-0.224, 7.92, 14.029], [-0.68, 4.672, 14.173], [2.373, 4.824, 15.018], [2.51, 8.997, 15.609], [-2.283, 6.76, 15.587], [0.457, 11.145, 16.969], [0.456, 6.838, 16.916], [-1.388, 4.627, 16.938], [0.463, 2.49, 16.956], [3.21, 6.886, 17.301], [-1.435, 8.914, 17.385], [2.364, 4.635, 17.956], [2.358, 9.069, 17.975], [-2.257, 6.714, 17.99], [0.138, 4.652, 19.026], [0.246, 9.01, 19.147], [-4.421, 6.803, 19.081], [-0.675, 11.208, 19.917], [-0.686, 2.443, 19.917], [-0.692, 6.824, 19.982], [2.077, 6.83, 20.083], [-2.523, 4.615, 20.076], [-2.546, 9.028, 20.015], [0.146, 4.524, 22.16], [0.117, 9.084, 22.135], [-4.443, 6.846, 22.061], [-1.651, 6.816, 22.269], [2.898, 4.64, 22.162], [-1.719, 2.413, 22.227], [2.399, 6.738, 23.421], [-2.612, 4.683, 23.069], [-2.587, 8.958, 23.09], [0.048, 6.761, 24.135], [-0.23, 11.35, 24.123], [-0.143, 2.293, 24.248]]}}], "notes_on_the_results": {"notes": ["in cell 1 the two interfaces together are rich in the semiconductor's anions, as the search could choose among a face's endings and add atoms; a real contact with fewer to draw on could have another barrier", "at electron barriers under 0.12 eV the Fermi level is inside r²SCAN's own conduction band, whose electrons may hold the barrier up", "in its cell the two crystals have mixed, so the interface isn't abrupt: the barrier there is that of the mixed layer found, and not of the contact's own crystal and face, and the interface energy includes the heat of that reaction, as far as this thin cell and short search let it go", "the search could add or remove atoms at the chemical potentials given, as if from a reservoir, and the interface energy includes what that gained; had the two crystals been their only source, with pure elements left over, the same cells would give −0.27 J/m², or less if those elements reacted in turn", "the calculated gap is 0.2 to 0.4 eV narrower than the measured one"]}, "run_times": ["structure search with the learned potential PET-MAD (100 atoms): 638 s on 16 vCPUs (AMD EPYC).", "r²SCAN relaxation in our DFT code (100 atoms): 130 s on 16 vCPUs (Intel Xeon).", "r²SCAN single point in our DFT code (100 atoms): 846 s on 16 vCPUs (AMD EPYC)."]}